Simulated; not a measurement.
{"series": "On fluorides and fluorinated surfaces, a metal atom takes 2 OH in exchange for the surface's halide", "what_changes": "the surface", "about": "These values are gathered from the members' own records, and the series may have further members that aren't given here. A pair of members is compared in the methods that have both. The methods disagree on it if two put it in opposite orders, each by more than any stated margin, and it's otherwise too close to tell if one is within that margin. Signs are counted likewise. A percentage is null where the mean size is within the margin. Agreement between methods doesn't show that they're right.", "quantities": [{"quantity": "the energy to take up the last ligand from its acid, in eV", "methods_and_checks": ["A model of a step in thermal atomic layer etching. Materials and reagents are varied systematically, so this pair needn't be a known or workable etch. Each value is the energy of its equation's right side less the left, so a large positive one is a very unfavourable step. What isn't in square brackets is a gas. Each gas is the one written molecule, though some would condense or form dimers, as those of Al and Ga do strongly. Plane-wave PAW DFT, with no zero-point terms. Learned potentials proposed the structures, r²SCAN+rVV10 converged them, and any other method is a single point on those. RPBE has no dispersion term, so can put a state that dispersion binds, as it does a large adsorbed molecule, far too high. This sort missed our check against the temperatures at which chlorosilanes and TiCl₄ begin to etch fluoride powders, which tests only an order. Over 17 cases, the energy of an atom's whole removal from one flat face in r²SCAN+rVV10 put 28 of 38 like pairs (74%) in the measured order, where the mark was 75% and chance gives 50%. Those cases rest on seven slabs, and no other ligand or sort of surface was tested. With two or more ligands on the atom, one search alone can miss a far lower form. "], "members": [{"member": "GaF₃(01-12) at its fivefold site", "note": "[Ga with 1 OH] + H₂O → [Ga with 2 OH] + HF.", "r²SCAN+rVV10": -0.02, "HSE06-D3(BJ)": -0.07, "rev-vdW-DF2": -0.06, "RPBE": 0.06, "ωB97M-V": -0.05}, {"member": "HfF₄(100)", "note": "[Hf with 1 OH] + H₂O → [Hf with 2 OH] + HF.", "HSE06-D3(BJ)": 0.25, "rev-vdW-DF2": 0.27, "RPBE": 0.37, "ωB97M-V": 0.24}, {"member": "InF₃(01-12)", "note": "[In with 1 OH] + H₂O → [In with 2 OH] + HF. With 1 OH, 1 OH lies under the surface, and no way there was calculated. So that state's energy isn't that of binding on top. With 2 OH, 1 OH lies under the surface, and no way there was calculated. So that state's energy isn't that of binding on top.", "r²SCAN+rVV10": 0.15, "HSE06-D3(BJ)": 0.13, "rev-vdW-DF2": 0.1, "RPBE": 0.26, "ωB97M-V": 0.14}, {"member": "LaF₃(0001)", "note": "[La with 1 OH] + H₂O → [La with 2 OH] + HF.", "r²SCAN+rVV10": 0.61, "HSE06-D3(BJ)": 0.56, "rev-vdW-DF2": 0.58, "RPBE": 0.67, "ωB97M-V": 0.57}, {"member": "MgF₂(110)", "note": "[Mg with 1 OH] + H₂O → [Mg with 2 OH] + HF.", "r²SCAN+rVV10": 0.61, "HSE06-D3(BJ)": 0.56, "rev-vdW-DF2": 0.59, "RPBE": 0.69, "ωB97M-V": 0.57}, {"member": "ScF₃(100) at its fivefold site", "note": "[Sc with 1 OH] + H₂O → [Sc with 2 OH] + HF. With 2 OH, 1 OH lies under the surface, and no way there was calculated. So that state's energy isn't that of binding on top. Its own record lists a doubt.", "r²SCAN+rVV10": 0.5, "HSE06-D3(BJ)": 0.48, "rev-vdW-DF2": 0.49, "RPBE": 0.66, "ωB97M-V": 0.52}, {"member": "SnF₄(001)", "note": "[Sn with 1 OH] + H₂O → [Sn with 2 OH] + HF.", "r²SCAN+rVV10": -0.02, "HSE06-D3(BJ)": -0.08, "rev-vdW-DF2": -0.06, "RPBE": 0.05, "ωB97M-V": -0.06}, {"member": "ZnF₂(110)", "note": "[Zn with 1 OH] + H₂O → [Zn with 2 OH] + HF.", "r²SCAN+rVV10": 0.14, "HSE06-D3(BJ)": 0.1, "rev-vdW-DF2": 0.1, "RPBE": 0.22, "ωB97M-V": 0.15}, {"member": "fluorinated bixbyite In₂O₃(111), with 3.4 F per nm²", "note": "[In with 1 OH] + H₂O → [In with 2 OH] + HF.", "r²SCAN+rVV10": 0.21, "HSE06-D3(BJ)": 0.16, "rev-vdW-DF2": 0.17, "RPBE": 0.28, "ωB97M-V": 0.18}, {"member": "fluorinated monoclinic HfO₂(-111), with 18.3 F per nm²", "note": "[Hf with 1 OH] + H₂O → [Hf with 2 OH] + HF. It starts from a rebuilt surface, 1.19 eV below the prepared one in r²SCAN+rVV10, in which the Hf atom has already come out onto the surface, 6.3 Å from its site, and has 6 F as neighbours. An O and an F have also traded sites 8 Å from that atom, which gives 0.2 eV of that gain. With 1 OH, 1 of the surface's own O has changed site. That state's energy includes this, on which the methods can differ much. With 1 OH, the Hf atom has moved 6.5 Å from its place in the rebuilt surface. With 2 OH, 1 of the surface's own O has changed site. That state's energy includes this, on which the methods can differ much. With 2 OH, the Hf atom has sunk back towards the slab, which undoes part of the rebuilding. The whole face can rebuild to a lower form. Its own record lists a doubt.", "r²SCAN+rVV10": 0.15, "HSE06-D3(BJ)": 0.32, "rev-vdW-DF2": 0.5, "ωB97M-V": 0.25}, {"member": "fluorinated monoclinic ZrO₂(-111), with 18.0 F per nm²", "note": "[Zr with 1 OH] + H₂O → [Zr with 2 OH] + HF. It starts from a rebuilt surface, 0.85 eV below the prepared one in r²SCAN+rVV10, in which the Zr atom has already come out onto the surface, 6.4 Å from its site, and has 6 F as neighbours. An O and an F have also traded sites 8 Å from that atom, which gives 0.2 eV of that gain. With 1 OH, 1 of the surface's own O has changed site. That state's energy includes this, on which the methods can differ much. With 1 OH, the Zr atom has sunk back towards the slab, which undoes part of the rebuilding. With 2 OH, 1 of the surface's own O has changed site. That state's energy includes this, on which the methods can differ much. With 2 OH, the Zr atom has sunk back towards the slab, which undoes part of the rebuilding. The whole face can rebuild to a lower form. Its own record lists a doubt.", "r²SCAN+rVV10": 0.11, "HSE06-D3(BJ)": 0.02, "rev-vdW-DF2": 0.09, "RPBE": 0.19, "ωB97M-V": 0.06}, {"member": "fluorinated wurtzite ZnO(10-10), with 11.9 F per nm²", "note": "[Zn with 1 OH] + H₂O → [Zn with 2 OH] + HF. The whole face can rebuild to a lower form.", "r²SCAN+rVV10": 0.1, "HSE06-D3(BJ)": 0.06, "rev-vdW-DF2": 0.07, "RPBE": 0.23, "ωB97M-V": 0.08}, {"member": "fluorinated α-Al₂O₃(0001), with 10.2 F per nm²", "note": "[Al with 1 OH] + H₂O → [Al with 2 OH] + HF. It starts from a rebuilt surface, 0.97 eV below the prepared one in r²SCAN+rVV10, in which the Al atom has moved 5.5 Å and has 3 F and 3 O as neighbours. Its own record lists a doubt.", "r²SCAN+rVV10": 0.02, "HSE06-D3(BJ)": -0.04, "rev-vdW-DF2": 0.01, "RPBE": 0.1, "ωB97M-V": -0.01}, {"member": "fluorinated α-Al₂O₃(0001), with 15.3 F per nm²", "note": "[Al with 1 OH] + H₂O → [Al with 2 OH] + HF. Its own record lists a doubt.", "r²SCAN+rVV10": 0.32, "HSE06-D3(BJ)": 0.24, "RPBE": 0.43, "ωB97M-V": 0.27}, {"member": "fluorinated β-Ga₂O₃(010), with 11.6 F per nm²", "note": "[Ga with 1 OH] + H₂O → [Ga with 2 OH] + HF. The whole face can rebuild to a lower form.", "r²SCAN+rVV10": -0.04, "HSE06-D3(BJ)": -0.09, "rev-vdW-DF2": -0.08, "RPBE": 0.02, "ωB97M-V": -0.07}, {"member": "α-AlF₃(01-12) at its fivefold site", "note": "[Al with 1 OH] + H₂O → [Al with 2 OH] + HF.", "r²SCAN+rVV10": 0.23, "HSE06-D3(BJ)": 0.18, "rev-vdW-DF2": 0.2, "RPBE": 0.32, "ωB97M-V": 0.19}, {"member": "α-AlF₃(01-12) at its sixfold site", "note": "[Al with 1 OH] + H₂O → [Al with 2 OH] + HF.", "r²SCAN+rVV10": 0.14, "HSE06-D3(BJ)": 0.1, "rev-vdW-DF2": 0.11, "RPBE": 0.22, "ωB97M-V": 0.11}, {"member": "α-AlF₃(01-12) with one added AlF₃ unit", "note": "[Al with 1 OH] + H₂O → [Al with 2 OH] + HF. With 1 OH, the Al atom has moved 3.4 Å from its site. With 2 OH, the Al atom has moved 3.5 Å from its site.", "r²SCAN+rVV10": 0.16, "HSE06-D3(BJ)": 0.11, "rev-vdW-DF2": 0.13, "RPBE": 0.24, "ωB97M-V": 0.12}, {"member": "β-ZrF₄(100)", "note": "[Zr with 1 OH] + H₂O → [Zr with 2 OH] + HF.", "r²SCAN+rVV10": 0.32, "HSE06-D3(BJ)": 0.28, "RPBE": 0.4, "ωB97M-V": 0.27}, {"member": "β-ZrF₄(100) with one added ZrF₄ unit", "note": "[Zr with 1 OH] + H₂O → [Zr with 2 OH] + HF. It starts from a rebuilt surface, 0.06 eV below the prepared one in r²SCAN+rVV10, in which the Zr atom has 6 F as neighbours. HSE06-D3(BJ), rev-vdW-DF2 and above all RPBE put the prepared surface below the rebuilt one, which shifts their values wherever only one side is rebuilt. With 1 OH, 1 of the surface's own F has gone to a new site, and that state's energy includes this, on which the methods can differ much. With 2 OH, 1 of the surface's own F has gone to a new site, and that state's energy includes this, on which the methods can differ much.", "r²SCAN+rVV10": 0.21, "HSE06-D3(BJ)": 0.15, "rev-vdW-DF2": 0.19, "RPBE": 0.28, "ωB97M-V": 0.18}]}, {"quantity": "the energy for the atom to leave with its ligands, in eV", "methods_and_checks": ["A model of a step in thermal atomic layer etching. Materials and reagents are varied systematically, so this pair needn't be a known or workable etch. Each value is the energy of its equation's right side less the left, so a large positive one is a very unfavourable step. What isn't in square brackets is a gas. Each gas is the one written molecule, though some would condense or form dimers, as those of Al and Ga do strongly. Plane-wave PAW DFT, with no zero-point terms. Learned potentials proposed the structures, r²SCAN+rVV10 converged them, and any other method is a single point on those. RPBE has no dispersion term, so can put a state that dispersion binds, as it does a large adsorbed molecule, far too high. This sort missed our check against the temperatures at which chlorosilanes and TiCl₄ begin to etch fluoride powders, which tests only an order. Over 17 cases, the energy of an atom's whole removal from one flat face in r²SCAN+rVV10 put 28 of 38 like pairs (74%) in the measured order, where the mark was 75% and chance gives 50%. Those cases rest on seven slabs, and no other ligand or sort of surface was tested. With two or more ligands on the atom, one search alone can miss a far lower form. "], "members": [{"member": "GaF₃(01-12) at its fivefold site", "note": "[Ga with 2 OH] → [vacancy] + GaF(OH)₂. In r²SCAN+rVV10 the vacancy can heal by 1.1 eV.", "r²SCAN+rVV10": 5.45, "HSE06-D3(BJ)": 4.98, "rev-vdW-DF2": 4.47, "RPBE": 2.79, "ωB97M-V": 5.29}, {"member": "HfF₄(100)", "note": "[Hf with 2 OH] → [vacancy] + HfF₂(OH)₂.", "r²SCAN+rVV10": 4.19, "HSE06-D3(BJ)": 3.78, "rev-vdW-DF2": 3.24, "RPBE": 1.28, "ωB97M-V": 4.21}, {"member": "InF₃(01-12)", "note": "[In with 2 OH] → [vacancy] + InF(OH)₂. With 2 OH, 1 OH lies under the surface, and no way there was calculated. So that state's energy isn't that of binding on top.", "r²SCAN+rVV10": 5.12, "HSE06-D3(BJ)": 4.68, "rev-vdW-DF2": 4.12, "RPBE": 2.45, "ωB97M-V": 4.98}, {"member": "LaF₃(0001)", "note": "[La with 2 OH] → [vacancy] + LaF(OH)₂.", "r²SCAN+rVV10": 6.52, "HSE06-D3(BJ)": 6.11, "rev-vdW-DF2": 5.56, "RPBE": 3.17, "ωB97M-V": 6.73}, {"member": "MgF₂(110)", "note": "[Mg with 2 OH] → [vacancy] + Mg(OH)₂. In r²SCAN+rVV10 the vacancy can heal by 1.0 eV.", "r²SCAN+rVV10": 6.37, "HSE06-D3(BJ)": 6.19, "rev-vdW-DF2": 5.64, "RPBE": 4.44, "ωB97M-V": 6.16}, {"member": "ScF₃(100) at its fivefold site", "note": "[Sc with 2 OH] → [vacancy] + ScF(OH)₂. With 2 OH, 1 OH lies under the surface, and no way there was calculated. So that state's energy isn't that of binding on top. In r²SCAN+rVV10 the vacancy can heal by 0.5 eV. Its own record lists a doubt.", "r²SCAN+rVV10": 5.32, "HSE06-D3(BJ)": 5.68, "rev-vdW-DF2": 5.02, "RPBE": 4.53, "ωB97M-V": 5.35}, {"member": "SnF₄(001)", "note": "[Sn with 2 OH] → [vacancy] + SnF₂(OH)₂.", "r²SCAN+rVV10": 5.12, "HSE06-D3(BJ)": 4.63, "rev-vdW-DF2": 3.87, "RPBE": 1.9, "ωB97M-V": 4.89}, {"member": "ZnF₂(110)", "note": "[Zn with 2 OH] → [vacancy] + Zn(OH)₂. In r²SCAN+rVV10 the vacancy can heal by 0.7 eV.", "r²SCAN+rVV10": 4.46, "HSE06-D3(BJ)": 4.07, "rev-vdW-DF2": 3.58, "RPBE": 2.13, "ωB97M-V": 4.31}, {"member": "fluorinated bixbyite In₂O₃(111), with 3.4 F per nm²", "note": "[In with 2 OH] → [vacancy] + InF(OH)₂.", "r²SCAN+rVV10": 6.81, "HSE06-D3(BJ)": 6.38, "rev-vdW-DF2": 5.71, "RPBE": 3.9, "ωB97M-V": 6.88}, {"member": "fluorinated monoclinic HfO₂(-111), with 18.3 F per nm²", "note": "[Hf with 2 OH] → [vacancy] + HfF₂(OH)₂. It starts from a rebuilt surface, 1.19 eV below the prepared one in r²SCAN+rVV10, in which the Hf atom has already come out onto the surface, 6.3 Å from its site, and has 6 F as neighbours. An O and an F have also traded sites 8 Å from that atom, which gives 0.2 eV of that gain. With 2 OH, 1 of the surface's own O has changed site. That state's energy includes this, on which the methods can differ much. With 2 OH, the Hf atom has sunk back towards the slab, which undoes part of the rebuilding. The whole face can rebuild to a lower form. Its own record lists a doubt.", "r²SCAN+rVV10": 3.52, "HSE06-D3(BJ)": 2.96, "rev-vdW-DF2": 2.34, "ωB97M-V": 3.52}, {"member": "fluorinated monoclinic ZrO₂(-111), with 18.0 F per nm²", "note": "[Zr with 2 OH] → [vacancy] + ZrF₂(OH)₂. It starts from a rebuilt surface, 0.85 eV below the prepared one in r²SCAN+rVV10, in which the Zr atom has already come out onto the surface, 6.4 Å from its site, and has 6 F as neighbours. An O and an F have also traded sites 8 Å from that atom, which gives 0.2 eV of that gain. With 2 OH, 1 of the surface's own O has changed site. That state's energy includes this, on which the methods can differ much. With 2 OH, the Zr atom has sunk back towards the slab, which undoes part of the rebuilding. The whole face can rebuild to a lower form. Its own record lists a doubt.", "r²SCAN+rVV10": 3.56, "HSE06-D3(BJ)": 3.16, "rev-vdW-DF2": 2.49, "RPBE": -0.63, "ωB97M-V": 3.57}, {"member": "fluorinated wurtzite ZnO(10-10), with 11.9 F per nm²", "note": "[Zn with 2 OH] → [vacancy] + Zn(OH)₂. Around the vacancy, 1 of the surface's own O has changed site. That state's energy includes this, on which the methods can differ much. The whole face can rebuild to a lower form.", "r²SCAN+rVV10": 3.27, "HSE06-D3(BJ)": 3.16, "rev-vdW-DF2": 2.74, "RPBE": 1.72, "ωB97M-V": 3.25}, {"member": "fluorinated α-Al₂O₃(0001), with 10.2 F per nm²", "note": "[Al with 2 OH] → [vacancy] + AlF(OH)₂. It starts from a rebuilt surface, 0.97 eV below the prepared one in r²SCAN+rVV10, in which the Al atom has moved 5.5 Å and has 3 F and 3 O as neighbours. Its own record lists a doubt.", "r²SCAN+rVV10": 5.51, "HSE06-D3(BJ)": 5.42, "rev-vdW-DF2": 4.94, "RPBE": 3.76, "ωB97M-V": 5.39}, {"member": "fluorinated α-Al₂O₃(0001), with 15.3 F per nm²", "note": "[Al with 2 OH] → [vacancy] + AlF(OH)₂. Its own record lists a doubt.", "r²SCAN+rVV10": 5.18, "HSE06-D3(BJ)": 5.03, "rev-vdW-DF2": 4.36, "RPBE": 2.56, "ωB97M-V": 5.06}, {"member": "fluorinated β-Ga₂O₃(010), with 11.6 F per nm²", "note": "[Ga with 2 OH] → [vacancy] + GaF(OH)₂. In r²SCAN+rVV10 the vacancy can heal by 1.2 eV. The whole face can rebuild to a lower form.", "r²SCAN+rVV10": 5.48, "HSE06-D3(BJ)": 4.93, "rev-vdW-DF2": 4.53, "RPBE": 2.63, "ωB97M-V": 5.44}, {"member": "α-AlF₃(01-12) at its fivefold site", "note": "[Al with 2 OH] → [vacancy] + AlF(OH)₂. In r²SCAN+rVV10 the vacancy can heal by 0.7 eV.", "r²SCAN+rVV10": 6.32, "HSE06-D3(BJ)": 5.88, "rev-vdW-DF2": 5.43, "RPBE": 3.69, "ωB97M-V": 6.12}, {"member": "α-AlF₃(01-12) at its sixfold site", "note": "[Al with 2 OH] → [vacancy] + AlF(OH)₂. In r²SCAN+rVV10 the vacancy can heal by 0.8 eV.", "r²SCAN+rVV10": 6.47, "HSE06-D3(BJ)": 6.03, "rev-vdW-DF2": 5.57, "RPBE": 3.87, "ωB97M-V": 6.27}, {"member": "α-AlF₃(01-12) with one added AlF₃ unit", "note": "[Al with 2 OH] → [vacancy] + AlF(OH)₂. With 2 OH, the Al atom has moved 3.5 Å from its site.", "r²SCAN+rVV10": 4.31, "HSE06-D3(BJ)": 4.01, "rev-vdW-DF2": 3.68, "RPBE": 2.43, "ωB97M-V": 4.16}, {"member": "β-ZrF₄(100)", "note": "[Zr with 2 OH] → [vacancy] + ZrF₂(OH)₂.", "r²SCAN+rVV10": 3.96, "HSE06-D3(BJ)": 3.61, "rev-vdW-DF2": 3.07, "RPBE": 1.08, "ωB97M-V": 3.97}, {"member": "β-ZrF₄(100) with one added ZrF₄ unit", "note": "[Zr with 2 OH] → [vacancy] + ZrF₂(OH)₂. It starts from a rebuilt surface, 0.06 eV below the prepared one in r²SCAN+rVV10, in which the Zr atom has 6 F as neighbours. HSE06-D3(BJ), rev-vdW-DF2 and above all RPBE put the prepared surface below the rebuilt one, which shifts their values wherever only one side is rebuilt. With 2 OH, 1 of the surface's own F has gone to a new site, and that state's energy includes this, on which the methods can differ much.", "r²SCAN+rVV10": 2.83, "HSE06-D3(BJ)": 2.24, "rev-vdW-DF2": 1.93, "ωB97M-V": 2.82}]}, {"quantity": "the energy of the whole removal from this site, in eV", "methods_and_checks": ["A model of a step in thermal atomic layer etching. Materials and reagents are varied systematically, so this pair needn't be a known or workable etch. Each value is the energy of its equation's right side less the left, so a large positive one is a very unfavourable step. What isn't in square brackets is a gas. Each gas is the one written molecule, though some would condense or form dimers, as those of Al and Ga do strongly. Plane-wave PAW DFT, with no zero-point terms. Learned potentials proposed the structures, r²SCAN+rVV10 converged them, and any other method is a single point on those. RPBE has no dispersion term, so can put a state that dispersion binds, as it does a large adsorbed molecule, far too high. This sort missed our check against the temperatures at which chlorosilanes and TiCl₄ begin to etch fluoride powders, which tests only an order. Over 17 cases, the energy of an atom's whole removal from one flat face in r²SCAN+rVV10 put 28 of 38 like pairs (74%) in the measured order, where the mark was 75% and chance gives 50%. Those cases rest on seven slabs, and no other ligand or sort of surface was tested. With two or more ligands on the atom, one search alone can miss a far lower form. "], "members": [{"member": "GaF₃(01-12) at its fivefold site", "note": "[surface] + 2 H₂O → [vacancy] + GaF(OH)₂ + 2 HF. In r²SCAN+rVV10 the vacancy can heal by 1.1 eV.", "r²SCAN+rVV10": 5.14, "HSE06-D3(BJ)": 4.58, "rev-vdW-DF2": 4.07, "RPBE": 2.69, "ωB97M-V": 4.92}, {"member": "HfF₄(100)", "note": "[surface] + 2 H₂O → [vacancy] + HfF₂(OH)₂ + 2 HF.", "r²SCAN+rVV10": 4.68, "HSE06-D3(BJ)": 4.18, "rev-vdW-DF2": 3.69, "RPBE": 1.92, "ωB97M-V": 4.63}, {"member": "InF₃(01-12)", "note": "[surface] + 2 H₂O → [vacancy] + InF(OH)₂ + 2 HF.", "r²SCAN+rVV10": 5.37, "HSE06-D3(BJ)": 4.87, "rev-vdW-DF2": 4.28, "RPBE": 3.01, "ωB97M-V": 5.17}, {"member": "LaF₃(0001)", "note": "[surface] + 2 H₂O → [vacancy] + LaF(OH)₂ + 2 HF.", "r²SCAN+rVV10": 7.76, "HSE06-D3(BJ)": 7.25, "rev-vdW-DF2": 6.71, "RPBE": 4.51, "ωB97M-V": 7.87}, {"member": "MgF₂(110)", "note": "[surface] + 2 H₂O → [vacancy] + Mg(OH)₂ + 2 HF. In r²SCAN+rVV10 the vacancy can heal by 1.0 eV.", "r²SCAN+rVV10": 7.56, "HSE06-D3(BJ)": 7.28, "rev-vdW-DF2": 6.78, "RPBE": 5.78, "ωB97M-V": 7.27}, {"member": "ScF₃(100) at its fivefold site", "note": "[surface] + 2 H₂O → [vacancy] + ScF(OH)₂ + 2 HF. In r²SCAN+rVV10 the vacancy can heal by 0.5 eV. Its own record lists a doubt.", "r²SCAN+rVV10": 6.27, "HSE06-D3(BJ)": 6.69, "rev-vdW-DF2": 5.97, "RPBE": 5.85, "ωB97M-V": 6.24}, {"member": "SnF₄(001)", "note": "[surface] + 2 H₂O → [vacancy] + SnF₂(OH)₂ + 2 HF.", "r²SCAN+rVV10": 5.03, "HSE06-D3(BJ)": 4.43, "rev-vdW-DF2": 3.69, "RPBE": 1.95, "ωB97M-V": 4.72}, {"member": "ZnF₂(110)", "note": "[surface] + 2 H₂O → [vacancy] + Zn(OH)₂ + 2 HF. In r²SCAN+rVV10 the vacancy can heal by 0.7 eV.", "r²SCAN+rVV10": 4.65, "HSE06-D3(BJ)": 4.19, "rev-vdW-DF2": 3.66, "RPBE": 2.45, "ωB97M-V": 4.49}, {"member": "fluorinated bixbyite In₂O₃(111), with 3.4 F per nm²", "note": "[surface] + 2 H₂O → [vacancy] + InF(OH)₂ + 2 HF.", "r²SCAN+rVV10": 7.16, "HSE06-D3(BJ)": 6.63, "rev-vdW-DF2": 5.98, "RPBE": 4.4, "ωB97M-V": 7.18}, {"member": "fluorinated monoclinic HfO₂(-111), with 18.3 F per nm²", "note": "[surface] + 2 H₂O → [vacancy] + HfF₂(OH)₂ + 2 HF. It starts from a rebuilt surface, 1.19 eV below the prepared one in r²SCAN+rVV10, in which the Hf atom has already come out onto the surface, 6.3 Å from its site, and has 6 F as neighbours. An O and an F have also traded sites 8 Å from that atom, which gives 0.2 eV of that gain. The whole face can rebuild to a lower form. Its own record lists a doubt.", "r²SCAN+rVV10": 3.81, "HSE06-D3(BJ)": 3.54, "rev-vdW-DF2": 3.19, "RPBE": 2.14, "ωB97M-V": 3.81}, {"member": "fluorinated monoclinic ZrO₂(-111), with 18.0 F per nm²", "note": "[surface] + 2 H₂O → [vacancy] + ZrF₂(OH)₂ + 2 HF. It starts from a rebuilt surface, 0.85 eV below the prepared one in r²SCAN+rVV10, in which the Zr atom has already come out onto the surface, 6.4 Å from its site, and has 6 F as neighbours. An O and an F have also traded sites 8 Å from that atom, which gives 0.2 eV of that gain. The whole face can rebuild to a lower form. Its own record lists a doubt.", "r²SCAN+rVV10": 3.75, "HSE06-D3(BJ)": 3.47, "rev-vdW-DF2": 3.15, "RPBE": 2.05, "ωB97M-V": 3.71}, {"member": "fluorinated wurtzite ZnO(10-10), with 11.9 F per nm²", "note": "[surface] + 2 H₂O → [vacancy] + Zn(OH)₂ + 2 HF. Around the vacancy, 1 of the surface's own O has changed site. That state's energy includes this, on which the methods can differ much. The whole face can rebuild to a lower form.", "r²SCAN+rVV10": 3.38, "HSE06-D3(BJ)": 3.2, "rev-vdW-DF2": 2.78, "RPBE": 2.03, "ωB97M-V": 3.31}, {"member": "fluorinated α-Al₂O₃(0001), with 10.2 F per nm²", "note": "[surface] + 2 H₂O → [vacancy] + AlF(OH)₂ + 2 HF. It starts from a rebuilt surface, 0.97 eV below the prepared one in r²SCAN+rVV10, in which the Al atom has moved 5.5 Å and has 3 F and 3 O as neighbours. Its own record lists a doubt.", "r²SCAN+rVV10": 5.39, "HSE06-D3(BJ)": 5.18, "rev-vdW-DF2": 4.8, "RPBE": 3.81, "ωB97M-V": 5.21}, {"member": "fluorinated α-Al₂O₃(0001), with 15.3 F per nm²", "note": "[surface] + 2 H₂O → [vacancy] + AlF(OH)₂ + 2 HF. Its own record lists a doubt.", "r²SCAN+rVV10": 5.79, "HSE06-D3(BJ)": 5.49, "rev-vdW-DF2": 4.92, "RPBE": 3.4, "ωB97M-V": 5.57}, {"member": "fluorinated β-Ga₂O₃(010), with 11.6 F per nm²", "note": "[surface] + 2 H₂O → [vacancy] + GaF(OH)₂ + 2 HF. In r²SCAN+rVV10 the vacancy can heal by 1.2 eV. The whole face can rebuild to a lower form.", "r²SCAN+rVV10": 5.36, "HSE06-D3(BJ)": 4.7, "rev-vdW-DF2": 4.32, "RPBE": 2.62, "ωB97M-V": 5.27}, {"member": "α-AlF₃(01-12) at its fivefold site", "note": "[surface] + 2 H₂O → [vacancy] + AlF(OH)₂ + 2 HF. In r²SCAN+rVV10 the vacancy can heal by 0.7 eV.", "r²SCAN+rVV10": 6.63, "HSE06-D3(BJ)": 6.12, "rev-vdW-DF2": 5.67, "RPBE": 4.19, "ωB97M-V": 6.37}, {"member": "α-AlF₃(01-12) at its sixfold site", "note": "[surface] + 2 H₂O → [vacancy] + AlF(OH)₂ + 2 HF. In r²SCAN+rVV10 the vacancy can heal by 0.8 eV.", "r²SCAN+rVV10": 6.7, "HSE06-D3(BJ)": 6.19, "rev-vdW-DF2": 5.72, "RPBE": 4.27, "ωB97M-V": 6.43}, {"member": "α-AlF₃(01-12) with one added AlF₃ unit", "note": "[surface] + 2 H₂O → [vacancy] + AlF(OH)₂ + 2 HF.", "r²SCAN+rVV10": 4.45, "HSE06-D3(BJ)": 4.08, "rev-vdW-DF2": 3.76, "RPBE": 2.77, "ωB97M-V": 4.22}, {"member": "β-ZrF₄(100)", "note": "[surface] + 2 H₂O → [vacancy] + ZrF₂(OH)₂ + 2 HF.", "r²SCAN+rVV10": 4.55, "HSE06-D3(BJ)": 4.11, "rev-vdW-DF2": 3.62, "RPBE": 1.81, "ωB97M-V": 4.49}, {"member": "β-ZrF₄(100) with one added ZrF₄ unit", "note": "[surface] + 2 H₂O → [vacancy] + ZrF₂(OH)₂ + 2 HF. It starts from a rebuilt surface, 0.06 eV below the prepared one in r²SCAN+rVV10, in which the Zr atom has 6 F as neighbours. HSE06-D3(BJ), rev-vdW-DF2 and above all RPBE put the prepared surface below the rebuilt one, which shifts their values wherever only one side is rebuilt.", "r²SCAN+rVV10": 3.19, "HSE06-D3(BJ)": 2.55, "rev-vdW-DF2": 2.26, "ωB97M-V": 3.12}]}, {"quantity": "the energy of the whole removal from the bulk crystal, in eV", "methods_and_checks": ["A model of a step in thermal atomic layer etching. Materials and reagents are varied systematically, so this pair needn't be a known or workable etch. Each value is the energy of its equation's right side less the left, so a large positive one is a very unfavourable step. What isn't in square brackets is a gas. Each gas is the one written molecule, though some would condense or form dimers, as those of Al and Ga do strongly. Plane-wave PAW DFT, with no zero-point terms. Learned potentials proposed the structures, r²SCAN+rVV10 converged them, and any other method is a single point on those. RPBE has no dispersion term, so can put a state that dispersion binds, as it does a large adsorbed molecule, far too high. This sort missed our check against the temperatures at which chlorosilanes and TiCl₄ begin to etch fluoride powders, which tests only an order. Over 17 cases, the energy of an atom's whole removal from one flat face in r²SCAN+rVV10 put 28 of 38 like pairs (74%) in the measured order, where the mark was 75% and chance gives 50%. Those cases rest on seven slabs, and no other ligand or sort of surface was tested. With two or more ligands on the atom, one search alone can miss a far lower form. "], "members": [{"member": "GaF₃(01-12) at its fivefold site", "note": "[Ga's share of the crystal] + 2 H₂O → GaF(OH)₂ + 2 HF. It doesn't depend on the face.", "r²SCAN+rVV10": 3.31, "HSE06-D3(BJ)": 2.88, "rev-vdW-DF2": 2.55, "RPBE": 1.55, "ωB97M-V": 3.12}, {"member": "HfF₄(100)", "note": "[Hf's share of the crystal] + 2 H₂O → HfF₂(OH)₂ + 2 HF. It doesn't depend on the face.", "r²SCAN+rVV10": 3.76, "HSE06-D3(BJ)": 3.34, "rev-vdW-DF2": 2.98, "RPBE": 1.6, "ωB97M-V": 3.72}, {"member": "InF₃(01-12)", "note": "[In's share of the crystal] + 2 H₂O → InF(OH)₂ + 2 HF. It doesn't depend on the face.", "r²SCAN+rVV10": 4.18, "HSE06-D3(BJ)": 3.79, "rev-vdW-DF2": 3.37, "RPBE": 2.46, "ωB97M-V": 4.01}, {"member": "LaF₃(0001)", "note": "[La's share of the crystal] + 2 H₂O → LaF(OH)₂ + 2 HF. It doesn't depend on the face.", "r²SCAN+rVV10": 6.02, "HSE06-D3(BJ)": 5.78, "rev-vdW-DF2": 5.32, "RPBE": 3.85, "ωB97M-V": 6.1}, {"member": "MgF₂(110)", "note": "[Mg's share of the crystal] + 2 H₂O → Mg(OH)₂ + 2 HF. It doesn't depend on the face.", "r²SCAN+rVV10": 5.72, "HSE06-D3(BJ)": 5.56, "rev-vdW-DF2": 5.18, "RPBE": 4.45, "ωB97M-V": 5.5}, {"member": "ScF₃(100) at its fivefold site", "note": "[Sc's share of the crystal] + 2 H₂O → ScF(OH)₂ + 2 HF. It doesn't depend on the face. Its own record lists a doubt.", "r²SCAN+rVV10": 5.0, "HSE06-D3(BJ)": 4.86, "rev-vdW-DF2": 4.46, "RPBE": 3.76, "ωB97M-V": 4.93}, {"member": "SnF₄(001)", "note": "[Sn's share of the crystal] + 2 H₂O → SnF₂(OH)₂ + 2 HF. It doesn't depend on the face.", "r²SCAN+rVV10": 2.6, "HSE06-D3(BJ)": 2.13, "rev-vdW-DF2": 1.88, "RPBE": 0.77, "ωB97M-V": 2.38}, {"member": "ZnF₂(110)", "note": "[Zn's share of the crystal] + 2 H₂O → Zn(OH)₂ + 2 HF. It doesn't depend on the face.", "r²SCAN+rVV10": 3.47, "HSE06-D3(BJ)": 3.18, "rev-vdW-DF2": 2.73, "RPBE": 1.9, "ωB97M-V": 3.36}, {"member": "α-AlF₃(01-12) at its fivefold site", "note": "[Al's share of the crystal] + 2 H₂O → AlF(OH)₂ + 2 HF. It doesn't depend on the face.", "r²SCAN+rVV10": 4.37, "HSE06-D3(BJ)": 4.03, "rev-vdW-DF2": 3.74, "RPBE": 2.76, "ωB97M-V": 4.16}, {"member": "α-AlF₃(01-12) at its sixfold site", "note": "[Al's share of the crystal] + 2 H₂O → AlF(OH)₂ + 2 HF. It doesn't depend on the face.", "r²SCAN+rVV10": 4.37, "HSE06-D3(BJ)": 4.03, "rev-vdW-DF2": 3.74, "RPBE": 2.76, "ωB97M-V": 4.16}, {"member": "α-AlF₃(01-12) with one added AlF₃ unit", "note": "[Al's share of the crystal] + 2 H₂O → AlF(OH)₂ + 2 HF. It doesn't depend on the face.", "r²SCAN+rVV10": 4.37, "HSE06-D3(BJ)": 4.03, "rev-vdW-DF2": 3.74, "RPBE": 2.76, "ωB97M-V": 4.16}, {"member": "β-ZrF₄(100)", "note": "[Zr's share of the crystal] + 2 H₂O → ZrF₂(OH)₂ + 2 HF. It doesn't depend on the face.", "r²SCAN+rVV10": 3.69, "HSE06-D3(BJ)": 3.3, "rev-vdW-DF2": 2.94, "RPBE": 1.54, "ωB97M-V": 3.62}, {"member": "β-ZrF₄(100) with one added ZrF₄ unit", "note": "[Zr's share of the crystal] + 2 H₂O → ZrF₂(OH)₂ + 2 HF. It doesn't depend on the face.", "r²SCAN+rVV10": 3.69, "HSE06-D3(BJ)": 3.3, "rev-vdW-DF2": 2.94, "RPBE": 1.54, "ωB97M-V": 3.62}], "agreement": {"margin": 0.03, "all methods but RPBE": {"on_each_member's_sign": {"agree": 13, "disagree": 0}, "on_each_pair's_order": {"agree": 74, "disagree": 0, "too_close_to_tell": 4}}, "all methods": {"on_each_member's_sign": {"agree": 13, "disagree": 0}, "on_each_pair's_order": {"agree": 68, "disagree": 4, "too_close_to_tell": 6}}, "HSE06-D3(BJ) against r²SCAN+rVV10": {"on_each_member's_sign": {"agree": 13, "disagree": 0}, "on_each_pair's_order": {"agree": 74, "disagree": 0, "too_close_to_tell": 4}, "mean_difference": -0.334, "mean_absolute_difference_as_percent_of_the_mean_size": 8.0, "mean_absolute_difference_in_changes_between_members_as_percent_of_their_mean_size": 10.5}, "rev-vdW-DF2 against r²SCAN+rVV10": {"on_each_member's_sign": {"agree": 13, "disagree": 0}, "on_each_pair's_order": {"agree": 74, "disagree": 0, "too_close_to_tell": 4}, "mean_difference": -0.691, "mean_absolute_difference_as_percent_of_the_mean_size": 16.5, "mean_absolute_difference_in_changes_between_members_as_percent_of_their_mean_size": 9.3}, "ωB97M-V against r²SCAN+rVV10": {"on_each_member's_sign": {"agree": 13, "disagree": 0}, "on_each_pair's_order": {"agree": 74, "disagree": 0, "too_close_to_tell": 4}, "mean_difference": -0.132, "mean_absolute_difference_as_percent_of_the_mean_size": 3.4, "mean_absolute_difference_in_changes_between_members_as_percent_of_their_mean_size": 9.5}, "RPBE against r²SCAN+rVV10": {"on_each_member's_sign": {"agree": 13, "disagree": 0}, "on_each_pair's_order": {"agree": 68, "disagree": 4, "too_close_to_tell": 6}, "mean_difference": -1.76, "mean_absolute_difference_as_percent_of_the_mean_size": 41.9, "mean_absolute_difference_in_changes_between_members_as_percent_of_their_mean_size": 34.1}}}]}